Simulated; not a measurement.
{"formula": "FrTlCuF6", "space_group": "Imma", "property": "refractive index and optical absorption", "method": {"name": "r²SCAN by independent particles, moved to HSE06's gap, without excitons, local fields, phonons or spin–orbit coupling", "program": "dft", "known_error": "We have no test on magnets, and in our tests on 54 other crystals with direct gaps over 1.2 eV, it missed the refractive index measured below the gap by 3% on average."}, "notes": ["The onsets share the error of HSE06's gap. In our tests on 44 magnetic insulators of 3d metals, HSE06 missed the measured gap, mostly an edge of absorption, by 0.7 eV on average, and was usually too wide.", "The remaining notes are on the crystal's structure and ground state.", "Nearly all the compounds of Fr from which the hull is built are copies of like elements' compounds, so a missing competing phase is likelier than usual.", "r²SCAN can choose the wrong magnetic order, or give one to a crystal that really has none."], "caution": "Some of these results are doubtful; see the notes after them.", "values": {"refractive_index_at_long_wavelengths": 1.59, "electronic_permittivity": 2.53, "refractive_index_at_589_nm": 1.62, "refractive_index_at_589_nm_by_polarisation": {"along a": 1.65, "along b": 1.59, "along c": 1.62}, "birefringence_at_long_wavelengths": 0.056, "birefringence_at_589_nm": 0.054, "abbe_number": 24, "onset_of_direct_absorption_at_1_per_μm_eV": 3.41, "onset_above_band_gap_eV": 0.31, "onset_of_direct_absorption_at_10_per_μm_eV": 3.53, "direct_absorption_at_589_nm_per_μm": 0, "efficiency_of_an_ideal_solar_cell_0.5_μm_thick_by_direct_absorption_percent": 1.4}, "structure": {"cell": {"a": 7.319, "b": 8.044, "c": 10.953}, "sites": [["Fr", "4e", 0, 0.25, 0.5945], ["Tl", "4a", 0, 0, 0], ["Cu", "4c", 0.25, 0.25, 0.25], ["F", "4e", 0, 0.25, 0.285], ["F", "4e", 0, 0.25, 0.9096], ["F", "16j", 0.2217, 0.0676, 0.1183]], "relaxed_in": "r²SCAN", "starting_structure": "a guess, made by putting other elements into another crystal's structure, with its cell estimated from like compounds, by learned potentials and a fit to DFT's volumes"}, "ground_state": {"method": "r²SCAN", "program": "dft", "energy_above_hull_meV_per_atom": 0, "magnetic_order": "antiferromagnetic"}, "notes_on_the_results": {"notes": ["Every transition is moved up by 2.36 eV, which makes the least direct gap 3.10 eV, as in HSE06. That is also its band gap.", "The transition across r²SCAN's least direct gap is forbidden or nearly so: its Kane energy 2|p|²/m is under 0.01 eV. No transition at that point up to 3.0 eV higher has a mean Kane energy of 1 eV.", "Direct absorption that is under 1 per μm, but can still matter in a thick piece, begins at the least direct gap of 3.10 eV.", "Some polarisation reaches 1 per μm at 3.40 eV, and at 4.16 eV all of them do, a spread of 0.75 eV. By axis, it is first reached at 4.16 eV along a, 3.40 eV along b and 3.43 eV along c. In between, the strongest absorption falls back to 0.54 per μm, at 3.75 eV.", "Up to 10 eV, the mean ε₂, smoothed by 0.1 eV, has peaks of 0.72 at 3.6 eV, 1.6 at 5.1 eV, 1.1 at 7.7 eV and 1.1 at 9.3 eV.", "Sunlight (AM1.5G) offers 1.3 mA/cm² above the band gap of 3.10 eV, of which a film 500 nm thick on a mirror, with no reflection at its front, absorbs 0.5. With only the radiative loss of a perfect absorber with that gap, a film's efficiency would be 1.4%. That is as uncertain as the absorption near the edge.", "The shift exceeds the gap that it corrects, so the strength of the absorption near the edge is uncertain. Where that absorption is strong, the index is uncertain too, even at long wavelengths. In a magnet one shift for all transitions is crude, and those within an ion's own shell, which colour many such crystals, are missing. If p, d or f levels of Tl form a band edge, spin–orbit coupling mixes them, which can brighten a weak or forbidden transition, though not one that parity forbids, and can shrink the spread between polarisations.", "The remaining notes are on the crystal's structure and ground state.", "Without a U, the gap in r²SCAN of a compound with moments on an open d shell can be several times too narrow."]}, "run_times": {"this_property": ["HSE06 single point (36 atoms, 8 k-points, spin-polarised): 48 s on 32 vCPUs (Intel Xeon).", "r²SCAN single point with independent-particle optics, 2 runs (36 atoms, 72 k-points, spin-polarised): 78 s (1 k-point for the optics, 49 empty bands) and 46 min (128 empty bands, k·p interpolation between the k-points) on 16 vCPUs (Intel Xeon).", "Together these used 13 vCPU-hours."]}}